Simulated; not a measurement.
{"formula": "Sn", "space_group": "Fd-3m", "property": "optical response and colour of a metal", "method": {"name": "r²SCAN", "program": "dft", "known_error": "In our tests on 21 metals, its reflectance near 633 nm missed the measured one by 4 percentage points in the median, but by 19 to 28 in copper, TiN and AuAl₂, and in an earlier test by 38 in VN."}, "notes": ["The spectrum is that of independent particles, without local fields or spin–orbit coupling. The free electrons' damping isn't calculated, but taken as 0.1 eV. The transitions between bands are smeared by 0.1 eV, and their lifetimes, which would smooth peaks and dips, are left out.", "A reflectance is a flat surface's at normal incidence, and the colour is that of its mirror reflection in daylight. They and ε are means over polarisations. The film is free-standing and has that mean ε, and the sunlight is AM1.5G. The sphere is far smaller than the wavelength, and a value for a range is a mean over photon energy. The dip is the lowest clear local minimum from 390 to 750 nm, and its place is only rough."], "caution": "Some of these results are doubtful; see the notes after them.", "structure": {"origin_choice": 2, "cell": {"a": 6.566}, "sites": [["Sn", "8a", 0.125, 0.125, 0.125]], "relaxed_in": "r²SCAN", "starting_structure": "a measured one from the Crystallography Open Database"}, "values": {"unscreened_plasma_energy_of_free_electrons_eV": null, "lowest_plasmon_eV": null, "interband_onset_eV": null, "reflectance_percent": {"450 nm": 46, "550 nm": 42, "633 nm": 43, "650 nm": 43}, "permittivity_at_633_nm": {"ε1": 9.3, "ε2": 14}, "dip_in_reflectance": {"wavelength_nm": 580, "reflectance_percent": 41}, "interband_ε2": {"0.5 eV": 4.4, "0.75 eV": 6.1, "1 eV": 9.8, "1.25 eV": 22, "1.5 eV": 22, "2 eV": 14, "3 eV": 19, "5 eV": 6.2}, "colour_CIELAB": {"L*": 71, "a*": 1, "b*": -4, "C*": 4}, "sunlight_absorbed_by_an_opaque_piece_percent": 53, "daylight_through_a_10_nm_film_percent": 29, "absorption_of_a_small_sphere_in_water_um2_per_um3": {"400 to 700 nm": 9.2, "700 to 1350 nm": 3.4}, "mean_interband_ε2_from_800_to_2500_nm": 13}, "measured": ["The measured band gap is 0 eV, at an unstated temperature, taken here to be of the form with space group Fd-3m (quoted by Michalcová et al., Nanomaterials, 2026).", "A measured gap includes the effects of vibrations and of spin–orbit coupling, which usually narrow it, and an optical one is lower again by the exciton's binding. Where the gap is indirect, a value that isn't said to be direct or indirect may be the lowest direct gap."], "ground_state": {"method": "r²SCAN", "program": "dft", "energy_above_hull_meV_per_atom": 0, "magnetic_order": "none"}, "notes_on_the_results": {"notes": ["In this method it is a semimetal, whose few free carriers depend on how the Fermi level is smeared. Their plasma energy comes out about 0.4 eV, which is too rough to count as a value, and the plasmon gets none either.", "Up to 8 eV, the mean ε₂ of the transitions between bands has local peaks of 24 at 1.4 eV and 30 at 3.4 eV. It is already over 1 at 0.3 eV, the lowest energy that is looked at, so no onset is given.", "The absorption of a small sphere of it in water has no strong, clear peak between 0.5 and 5 eV, but rises to 67 μm² per μm³ by 5 eV. The sphere's plasmon needs ε₁ near −3.5 and a small ε₂.", "The remaining notes are on the crystal's structure and ground state.", "The ground state's bands, in r²SCAN, touch or overlap only slightly, and that functional can close a real gap."]}, "run_times": {"this_property": ["r²SCAN single point with independent-particle optics (2 atoms, 1,024 k-points, 20 empty bands): 13 s on 4 vCPUs (AMD EPYC)."]}}